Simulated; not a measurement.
{"formula": "Cr3N", "space_group": "C222_1", "property": "plasma frequency and Fermi velocity", "method": {"name": "r²SCAN", "program": "The DFT code and BoltzTraP2 26.3.1", "known_error": "In our tests on 28 metals, its plasma frequencies missed the measured ones by 13% in the median and were mostly too high, most of all in the magnets Fe and FeSn, at 1.7 and 2.6 times the measured."}, "notes": ["BoltzTraP2 interpolated the bands from 208 irreducible k-points. The sums over the Fermi surface are at 300 K, without spin–orbit coupling. The plasma frequency is Drude's, unscreened. All electrons are taken to have one mean free path λ, which isn't calculated. Correlations that make electrons heavier are left out.", "These are the figures of the magnetic order that is given, and can change much with that order.", "The remaining notes are on the crystal's structure and ground state.", "r²SCAN can give a metal moments that are too large, or that the real one lacks, and can choose the wrong order.", "r²SCAN puts the magnetic metals Cr, Fe and Co too low in energy beside many of their compounds, so this crystal's energy above the hull may be too high."], "values": {"plasma_frequency_eV": 2.51, "rms_fermi_velocity_1e5_m_per_s": 2.61, "resistivity_times_mean_free_path_1e-16_ohm_m2": 22.2, "lowest_plasma_frequency_eV": 1.19, "highest_plasma_frequency_eV": 2.97, "resistivity_times_mean_free_path_along_best_axis_1e-16_ohm_m2": 15.8, "resistivity_times_mean_free_path_along_worst_axis_1e-16_ohm_m2": 87.0}, "structure": {"cell": {"a": 4.778, "b": 8.434, "c": 4.562}, "sites": [["Cr", "4a", 0.1896, 0, 0], ["Cr", "8c", 0.1814, 0.3314, 0.0192], ["N", "4b", 0, 0.1612, 0.25]], "relaxed_in": "r²SCAN", "starting_structure": "a calculated one, made by putting other elements into a structure from the Materials Project or the Crystallography Open Database and relaxing it with the learned potential PET-OMat"}, "ground_state": {"method": "r²SCAN", "program": "dft", "energy_above_hull_meV_per_atom": 162, "magnetic_order": "antiferromagnetic"}, "notes_on_the_results": {"notes": ["The plasma frequency is 2.97 eV along a, 2.94 along c and 1.19 along b, with a root mean square of 2.51.", "The resistivity times λ is 15.8 × 10⁻¹⁶ Ω m² along c, 16.5 along a and 87.0 along b, with a harmonic mean of 22.2.", "The remaining notes are on the crystal's structure and ground state.", "The crystal's relaxation began in space group P6_322 with 8 atoms in the primitive cell, and didn't keep that symmetry."]}, "run_times": {"this_property": ["r²SCAN single point with band energies, 3 runs (16 atoms, 486 k-points, spin-polarised): from 33 s (bands at 80 k-points) to 68 s (bands at 320 k-points) on 16 vCPUs (AMD EPYC), summing to 2.5 min.", "BoltzTraP2, band interpolation and Boltzmann transport, 2 runs (16 atoms, 14 bands): 4 s (80 irreducible k-points) and 4 s (208 irreducible k-points) on 4 vCPUs (Intel Xeon).", "Together these used 41 vCPU-minutes."]}}